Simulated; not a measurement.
{"formula": "LaZn3As3", "space_group": "Pnma", "property": "vacancy", "of": {"defect": "La vacancy", "charge": 0}, "method": {"name": "r²SCAN supercell, relaxed in a fixed cell", "program": "dft", "known_error": "In 25 pure metals the vacancy's energy was 0.3 eV from the measured one on average and up to 1.1 eV off, and five vacancies other than O's in compounds with a gap were 0.2 to 1.1 eV too low; no alloy or metallic compound was checked, and of magnetic compounds only two oxides, whose O vacancies were 0.3 and 0.9 eV too high."}, "notes": ["It is in a supercell of 84 atoms that repeats every 11.6 Å.", "In the compound the chemical potential of La is at most its element's, and wherever it is lower, the vacancy costs less by as much.", "This functional tends to spread holes that may really be localised, with a distortion and a deep level, and no starting structure was made to localise a single one.", "Only the neutral defect was calculated, though in a crystal with a gap a charged one may cost less."], "caution": "Some of these results are doubtful; see the notes after them.", "values": {"formation_energy_with_its_atom_put_in_its_element_eV": 4.85, "the_same_with_no_atom_moved_eV": 5.3, "element_as": "double hcp La (space group P6_3/mmc)", "change_of_net_moment_muB": null}, "structure": {"cell": {"a": 12.613, "b": 4.1, "c": 11.563}, "sites": [["La", "4c", 0.1622, 0.25, 0.0602], ["Zn", "4c", 0.0511, 0.25, 0.7655], ["Zn", "4c", 0.2211, 0.25, 0.3485], ["Zn", "4c", 0.4339, 0.25, 0.9643], ["As", "4c", 0.138, 0.25, 0.5664], ["As", "4c", 0.3543, 0.25, 0.7634], ["As", "4c", 0.4139, 0.25, 0.382]], "relaxed_in": "r²SCAN", "starting_structure": "a measured one from the Crystallography Open Database"}, "ground_state": {"method": "r²SCAN", "program": "dft", "energy_above_hull_meV_per_atom": 0, "magnetic_order": "none"}, "notes_on_the_results": {"notes": ["Relaxing moves the nearest atoms: 7 As by 0.04 Å outwards on average; 4 Zn by 0.12 to 0.46 Å inwards.", "It has no moment in this cell, where both spins share an odd number of electrons equally, though a lone vacancy would have at least one unpaired. The crystal's gap in r²SCAN is 0.36 eV, and the vacancy leaves 3.0 holes in the valence band or near it. Electrons or holes crowd the band of so small a cell, and an estimate of that, 0.35 eV, has been taken off the energy. Even so, the vacancy's energy can lie 0.5 eV from a lone one's.", "A learned potential (PET-OMat) gave DFT its first guess, and found no other low minimum by pushing the atoms around this vacancy. From the undistorted crystal, DFT reached the same energy. Eight further starting structures for DFT had a new bond between two of the vacancy's anions, or one anion moved into the empty site. Those gave no clearly lower form. Also relaxed: the same site from a starting structure with an anion in the empty site, 1.77 eV higher (its largest move is As's 1.98 Å and its shortest new contact is As–As at 2.53 Å); the same site from a starting structure with an anion in the empty site, 1.94 eV higher (its largest move is As's 2.48 Å and its shortest new contact is As–As at 2.50 Å); the same site from a starting structure with an anion in the empty site, 1.95 eV higher (its largest move is As's 2.42 Å and its shortest new contact is As–As at 2.43 Å); the same site from a starting structure with an anion in the empty site, 2.19 eV higher.", "The remaining notes are on the crystal's structure and ground state.", "In r²SCAN, a gap as narrow as this crystal's is often half the real one, or less."]}, "run_times": {"this_property": ["The learned potential PET-OMat, relaxations of a supercell with a vacancy (83 atoms, 1 defect position): 62 s on 16 vCPUs (AMD EPYC).", "r²SCAN relaxation in a fixed cell, 12 runs (8 k-points): from 36 s (83 atoms, 5 steps) to 6.0 min (83 atoms, 14 steps) on 16 vCPUs, summing to 37 min.", "r²SCAN single point, 23 runs: from 34 s (28 atoms, 108 k-points) to 4.3 min (83 atoms, 8 k-points, spin-polarised) on 16 vCPUs, summing to 51 min.", "r²SCAN single point (28 atoms, 24 k-points): 36 s on 4 vCPUs (Intel Xeon).", "Together these used 24 vCPU-hours.", "Its runs, timed or not, include those on the perfect crystal, but not any shared ones behind its element's energy."]}}